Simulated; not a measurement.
{"formula": "AgHg2AlTe4", "space_group": "I-42m", "property": "relaxed structure and formation energy", "method": {"name": "r²SCAN+rVV10", "program": "dft", "known_error": "On compounds with a large volume per atom in our tests, it missed measured formation enthalpies by 0.06 eV per atom and volumes by 1.7% on average. Its competing phases and elements may have used one too. Put on one zero, their energies agreed within 0.13 meV per atom in nine of ten, but about one magnetic run in fifty ended in another state."}, "notes": ["A learned potential took the relaxation's first steps, and DFT finished it. No distortion of lower symmetry was looked for, except any that an order of spins or orbitals brings, so the crystal may be unstable against one.", "The values with spin–orbit coupling rest on a further run, with no atom moved. All the others leave it out.", "The hull is built from a list of measured and predicted phases of these elements, in the same method. Most of those were relaxed by a learned potential and then loosely by DFT, which in a few left the potential's cell as it was.", "In our tests the cohesive energies of 22 transition metals missed by 0.4 eV per atom on average, and a compound carries its elements' errors in proportion.", "Our list of phases has no other structure of this formula, so none was compared.", "Its two gaps alone don't show whether spin–orbit coupling has inverted the bands.", "r²SCAN+rVV10 puts Cu's and Ag's filled d levels too high, so such a compound's gap is typically 0.6 to 1.1 eV too narrow, and can close.", "With spin–orbit coupling a gap in r²SCAN+rVV10 is usually too narrow, unless the bands are inverted, so it needn't be nearer the real one than the gap without."], "caution": "Some of these results are doubtful; see the notes after them.", "values": {"formation_energy_eV_per_atom": -0.278, "energy_above_hull_meV_per_atom": 2, "cohesive_energy_eV_per_atom": 2.58, "band_gap_eV": 0.54, "gap_is_direct": true, "least_direct_gap_eV": 0.54, "density_g_per_cm3": 6.7, "volume_Å3_per_atom": 32.41, "magnetic_order": "none", "formation_energy_with_spin_orbit_eV_per_atom": -0.281, "band_gap_with_spin_orbit_eV": 0.33, "least_direct_gap_with_spin_orbit_eV": 0.33, "dimensions_of_bonding": 3, "is_polar": false, "nearest_neighbours_Å": {"Al–Te": 2.63, "Ag–Te": 2.78, "Hg–Te": 2.82}, "neighbours": {"Ag": "4 Te at 2.78 Å [AgTe₄ tetrahedron, angles 106 to 117°]", "Hg": "4 Te at 2.82 Å [HgTe₄ tetrahedron]", "Al": "4 Te at 2.63 Å [AlTe₄ tetrahedron]", "Te": "1 Al at 2.63 Å, 1 Ag at 2.78 Å and 2 Hg at 2.82 Å"}, "lowest_mixture_of_other_formulas": [{"formula": "HgTe", "space_group": "F-43m", "share_of_atoms": 0.5, "formation_energy_eV_per_atom": -0.161, "structure_is_from": "the Materials Project"}, {"formula": "AgAlTe2", "space_group": "I-42d", "share_of_atoms": 0.5, "formation_energy_eV_per_atom": -0.398, "structure_is_from": "the Materials Project"}], "energy_above_that_mixture_meV_per_atom": 2}, "structure": {"cell": {"a": 6.433, "c": 12.531}, "sites": [["Ag", "2a", 0, 0, 0], ["Hg", "4d", 0, 0.5, 0.25], ["Al", "2b", 0, 0, 0.5], ["Te", "8i", 0.2401, 0.2401, 0.3834]], "relaxed_in": "r²SCAN+rVV10", "before_relaxation": {"source": "a calculated one from the Alexandria database", "space_group": "I-42m", "cell": {"a": 6.52, "c": 12.784}, "sites": [["Ag", "2a", 0, 0, 0], ["Hg", "4d", 0, 0.5, 0.25], ["Al", "2b", 0, 0, 0.5], ["Te", "8i", 0.24, 0.24, 0.384]]}}, "notes_on_the_results": {"notes": ["With a gap as narrow as this crystal's, r²SCAN+rVV10 can put the wrong valley lowest, as it does in Ge.", "Through its 4 Te, Ag shares corners with 8 Hg and 4 Al. Through its 4 Te, Hg shares corners with 4 Ag, 4 Hg (Hg–Te–Hg 107°) and 4 Al. Through its 4 Te, Al shares corners with 4 Ag and 8 Hg.", "The formation energy is relative to fcc Ag, solid Hg, fcc Al and trigonal Te.", "The relaxed crystal is itself among the listed phases, one from Alexandria.", "No moments survive from a start with parallel spins.", "The band gap is direct, at Γ."]}, "run_times": {"relaxation_and_ground_state": ["The learned potential PET-MAD, first guess at the structure, which DFT may not use (8 atoms): 13 s on 4 vCPUs (AMD EPYC).", "r²SCAN+rVV10 single point, 4 runs (8 atoms): from 9 s (75 k-points) to 12 s (147 k-points) on 4 vCPUs, summing to 41 s.", "r²SCAN+rVV10 relaxation (8 atoms, 75 k-points, 5 steps): 15 s on 4 vCPUs (Intel Xeon 6975P-C).", "r²SCAN+rVV10 single point with band energies, 2 runs (8 atoms, 5×5×5 k-mesh): 19 s (bands at 3 k-points) and 20 s (bands at 61 k-points) on 4 vCPUs.", "r²SCAN+rVV10+SOC single point with band energies (8 atoms, 75 k-points, bands at 9 k-points): 29 s on 4 vCPUs (AMD EPYC).", "r²SCAN+rVV10+SOC single point with band energies (8 atoms, 75 k-points, with a search for the band edges over many further k-points): 12 s on 16 vCPUs (AMD EPYC).", "Together these used 12 vCPU-minutes."]}}